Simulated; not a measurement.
{"formula": "Sr2LaMoO6", "space_group": "C2/m", "property": "refractive index and optical absorption", "method": {"name": "r²SCAN+U by independent particles, moved to HSE06's gap, without excitons, local fields, phonons or spin–orbit coupling", "program": "dft", "known_error": "We have no test on magnets, and in our tests on 54 other crystals with direct gaps over 1.2 eV, it missed the refractive index measured below the gap by 3% on average."}, "notes": ["Those differ slightly, which adds to the error of any difference between the runs, and can by itself fail a check.", "In a magnet one shift for all transitions is crude, and those within an ion's own shell, which colour many such crystals, are missing. r²SCAN+U misplaces the f levels of La, so the transitions from or to them are unreliable.", "The onsets share the error of HSE06's gap. In our one test on a magnet of a 4d or 5d metal HSE06's gap was about 2 eV wider than the measured one, and in 44 magnetic insulators of 3d metals it missed by 0.7 eV on average.", "The remaining notes are on the crystal's structure and ground state.", "The gap in r²SCAN+U may be too narrow, but a U on Mo or W can also open a gap in a crystal that is really a metal.", "r²SCAN+U can choose the wrong magnetic order, or give one to a crystal that really has none.", "A U can give moments to a compound with one d electron that really has none, as it does the metal SrVO₃, and VO₂, whose ions really pair."], "caution": "Some of these results are doubtful; see the notes after them.", "structure": {"cell": {"a": 10.136, "b": 5.989, "c": 6.01, "beta": 124.53}, "sites": [["Sr", "4i", 0.2452, 0, 0.7202], ["La", "2a", 0, 0, 0], ["Mo", "2d", 0, 0.5, 0.5], ["O", "4i", 0.285, 0, 0.1799], ["O", "8j", 0.0621, 0.2646, 0.3349]], "relaxed_in": "r²SCAN+U (U = 2.7 eV on Mo)", "starting_structure": "a calculated one from the Alexandria database"}, "values": {"refractive_index_at_long_wavelengths": 2.15, "electronic_permittivity": 4.6, "refractive_index_at_589_nm": 2.24, "refractive_index_at_589_nm_by_polarisation": {"at 21° from a": 2.19, "nearly perpendicular to the ac plane": 2.21, "at 55° from c": 2.3}, "birefringence_at_long_wavelengths": 0.089, "birefringence_at_589_nm": 0.107, "abbe_number": null, "onset_of_direct_absorption_at_1_per_μm_eV": 3.23, "onset_above_band_gap_eV": 1.63, "onset_of_direct_absorption_at_10_per_μm_eV": 3.29, "direct_absorption_at_589_nm_per_μm": 0.62, "efficiency_of_an_ideal_solar_cell_0.5_μm_thick_by_direct_absorption_percent": 7.7}, "ground_state": {"method": "r²SCAN+U", "program": "dft", "energy_above_hull_meV_per_atom": 56, "magnetic_order": "antiferromagnetic"}, "notes_on_the_results": {"notes": ["Every transition is moved up by 0.35 eV, which makes the least direct gap 1.66 eV, as in HSE06. The band gap in HSE06 is 1.60 eV, and without phonons nothing is absorbed between the two.", "The transition across r²SCAN+U's least direct gap is forbidden or nearly so: its Kane energy 2|p|²/m is under 0.01 eV. The first transition at that point whose mean Kane energy is 1 eV or more lies 2.06 eV higher.", "Direct absorption that is under 1 per μm, but can still matter in a thick piece, begins at the least direct gap of 1.66 eV.", "Some polarisation reaches 1 per μm at 2.06 eV, but from 2.21 to 2.66 eV none does, and only at 3.60 eV do they all. The first polarisation lies at 28° from a and the last at 22° from a, 49° apart. In between, the strongest absorption falls back to 0.00 per μm, at 3.15 eV.", "Up to 9 eV, the mean ε₂, smoothed, has peaks of 0.87 at 3.3 eV, 3.8 at 4.7 eV and 5.8 at 8.1 eV.", "Light of 589 nm lies above the direct gap, so the index there is the real part of a complex one, which we haven't tested and which can change fast with the wavelength. The mean index rises by 0.0608 from 656 to 486 nm, for an Abbe number of 20.3, which doesn't count, since the crystal absorbs at or near those wavelengths.", "Sunlight (AM1.5G) offers 25.3 mA/cm² above the band gap of 1.60 eV, of which a film 500 nm thick on a mirror, with no reflection at its front, absorbs 6.6 by direct transitions. With only the radiative loss of a perfect absorber with that gap, a film's efficiency would be 7.7%.", "A weaker band lies below the main absorption, and the onset at 1 per μm may be either's.", "HSE06 can hold up moments and open a false gap in a compound of a 4d or 5d metal that is really a metal, as many ruthenates and molybdates are.", "The remaining notes are on the crystal's structure and ground state.", "Another structure of this formula, one built by analogy with a form of Sr₂GdMoO₆, in space group P2_1/c, lies 9 meV per atom below the crystal."]}, "run_times": {"this_property": ["HSE06 single point with band energies (20 atoms, 24 k-points, bands at 5 k-points, spin-polarised): 62 s on 16 vCPUs (AMD EPYC).", "PBEsol+U single point, 2 runs (20 atoms, 8 k-points, spin-polarised): 13 s each on 4 vCPUs (AMD EPYC).", "PBEsol+U search for the lowest filling of the orbitals (20 atoms, 8 k-points, spin-polarised, light settings): 77 s on 4 vCPUs (AMD EPYC).", "HSE06 single point with band energies (20 atoms, 24 k-points, bands at 5 k-points, spin-polarised): 6.1 min on 16 vCPUs (AMD EPYC).", "r²SCAN+U single point with independent-particle optics, 2 runs (20 atoms, 150 k-points, spin-polarised): 84 s (1 k-point for the optics, 81 empty bands) and 44 min (117 empty bands) on 16 vCPUs (AMD EPYC).", "Together these used 14 vCPU-hours."]}}